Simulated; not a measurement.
{"formula": "CaMgSn", "space_group": "P4/nmm", "property": "elastic stiffness", "method": {"name": "r²SCAN, from the stresses under strains of about 1% with the atoms relaxed, at 0 K", "program": "dft", "known_error": "In our tests of r²SCAN on semiconductors and insulators without moments, the bulk modulus was typically 6% from the measured one (167 crystals), and the shear modulus 4%, mostly too high (57). The strained cells have tetrahedra with Blöchl's correction."}, "notes": ["The constants are the independent ones, in Voigt's notation, with x along a and y in the plane of a and b.", "The first three moduli are a polycrystal's, as Hill's means of Reuss's and Voigt's bounds, and they give the sound speeds and the Debye temperature. The hydrostatic bulk modulus is a single crystal's, in the limit of zero pressure. The minimum conductivity is Cahill's estimate of what vibrations alone would carry in the same solid fully disordered, at high temperature, and isn't the crystal's.", "An elastically stable crystal can still have unstable vibrations.", "The values leave out spin–orbit coupling."], "caution": "The crystal's structure or ground state is in some doubt; see the notes after the results.", "structure": {"origin_choice": 2, "cell": {"a": 4.624, "c": 7.708}, "sites": [["Ca", "2c", 0.25, 0.25, 0.3399], ["Mg", "2a", 0.75, 0.25, 0], ["Sn", "2c", 0.25, 0.25, 0.761]], "relaxed_in": "r²SCAN", "starting_structure": "a calculated one from the Alexandria database"}, "values": {"bulk_modulus_GPa": 43.1, "shear_modulus_GPa": 32.1, "young_modulus_GPa": 77.1, "poisson_ratio": 0.2, "elastically_stable": true, "elastic_constants_GPa": {"C11": 96.1, "C12": 7.9, "C13": 25.0, "C33": 79.8, "C44": 31.7, "C66": 28.0}, "density_g_per_cm3": 3.69, "hydrostatic_bulk_modulus_GPa": 43.1, "bulk_modulus_bounds_GPa": [43.1, 43.1], "shear_modulus_bounds_GPa": [31.6, 32.6], "universal_anisotropy_index": 0.15, "bulk_over_shear_modulus": 1.34, "young_moduli_along_x_y_z_GPa": [88.3, 88.3, 67.8], "linear_compressibilities_along_x_y_z_per_TPa": [7.77, 7.77, 7.66], "longitudinal_sound_speed_km_per_s": 4.82, "transverse_sound_speed_km_per_s": 2.95, "mean_sound_speed_km_per_s": 3.26, "debye_temperature_K": 321, "minimum_lattice_thermal_conductivity_W_per_m_K": 0.66}, "ground_state": {"method": "r²SCAN", "program": "dft", "energy_above_hull_meV_per_atom": 24, "magnetic_order": "none"}, "notes_on_the_results": {"notes": ["The remaining notes are on the crystal's structure and ground state.", "The crystal lies 24 meV per atom above another structure of this formula, a measured one (COD 1539684) in space group Pnma.", "In r²SCAN, a gap as narrow as this crystal's is often half the real one, or less.", "Spin–orbit coupling takes the ground state's density of states at the Fermi level from 0.00 to 0.03 per eV per atom."]}, "run_times": {"this_property": ["r²SCAN relaxation in a fixed cell for the elastic constants, 4 runs (6 atoms, 2,025 k-points, 3 steps): 21 to 40 s each on 16 vCPUs (Intel Xeon), summing to 2.1 min."]}}